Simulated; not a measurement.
{"formula": "Ba3Sr4O7", "space_group": "Immm", "property": "point defect", "of": {"defect": "Cl on O's site", "site": ["O", "4j", 0.5, 0, 0.3597]}, "method": {"name": "HSE06 supercell at one k-point, with the atoms held where r²SCAN left them after a search in PBEsol, and corrected for its size", "program": "VASP 6.6.1, with our DFT code for the band gap and the permittivities, and pydefect 0.10.1 for the correction", "known_error": "Twenty donors' levels were 0.13 eV from measured ones on average, but the eight deeper than 0.1 eV were 0.3 off and the worst 1.2."}, "notes": ["Only the nearest neighbours are listed, so longer bonds may be left out.", "The remaining notes are on the crystal's structure and ground state.", "The gap in r²SCAN is typically 20 to 30% too narrow, by our tests."], "caution": "Some of these results are doubtful; see the notes after them.", "structure": {"cell": {"a": 3.763, "b": 5.336, "c": 26.466}, "sites": [["Ba", "2a", 0, 0, 0], ["Ba", "4i", 0, 0, 0.1451], ["Sr", "4i", 0, 0, 0.2852], ["Sr", "4i", 0, 0, 0.4282], ["O", "2d", 0.5, 0, 0.5], ["O", "4j", 0.5, 0, 0.0735], ["O", "4j", 0.5, 0, 0.2221], ["O", "4j", 0.5, 0, 0.3597]], "relaxed_in": "r²SCAN", "starting_structure": "a calculated one from the Materials Project"}, "values": {"host_band_gap_eV": 3.86, "stable_charges": [1, 0], "transition_levels": [{"charges": "+1/0", "above_valence_band_eV": 3.86, "below_conduction_band_eV": 0.0, "kind": "shallow donor"}]}, "ground_state": {"method": "r²SCAN", "program": "our DFT code", "energy_above_hull_meV_per_atom": 36, "magnetic_order": "none"}, "notes_on_the_results": {"notes": ["Charges from +1 to −1 were calculated, in a supercell of 84 atoms whose images lie 11.3 Å apart. There, at one mean-value k-point, away from Γ, VASP relaxed twelve defect structures with PBEsol, and then, with r²SCAN, the best at each charge that the defect held. A relaxation stops, often at its first step in the second functional, once it is predicted to gain under 4 meV more in the first or 8 meV in the second, and that gain is counted. One that runs out of steps may have up to 50 meV left. The size correction (after Kumagai and Oba) uses a static permittivity of 28 to 43 by axis. Of three sites it is on the one that is lowest at a charge of +1, by 0.05 and 0.09 eV in PBEsol. Its other charges were started only there, and on another site its levels may differ. Of the four sites that O has, only three were calculated.", "VASP then ran HSE06 on two of the defect's structures and on the perfect cell, with the atoms held. Those are the states that were stable in r²SCAN or might become so, and the hybrid hasn't tested any other charge. The valence-band top is the perfect cell's highest level, moved by r²SCAN's step from its k-point to the true top, and the gap of 3.9 eV is HSE06's by our DFT code.", "As the Fermi level rises through the gap, the defect's charge goes from +1 to 0. (+1/0) is shallow: no deeper state of its electron was found, and a hydrogen-like model with a calculated band mass of 0.5 free-electron masses binds it by under 0.01 eV. No negative state was found to be stable in the gap.", "Counting from the valence-band top, the study from r²SCAN's energies, in the same gap, has (+1/0) shallow, under 0.01 eV from the conduction-band bottom by a hydrogen-like model.", "At a charge of +1, it has 4 Sr at 2.85 to 2.90 Å and 2 Ba at 2.94 Å, where O had 4 Sr at 2.61 to 2.73 Å and 2 Ba at 2.67 Å.", "In HSE06 some of the charge is in a band at a charge of 0, so that state is left out.", "At a charge of −1 the extra electrons spread widely from each of the search's usual starting structures that settled in PBEsol, whose conduction band lies too low. So four distorted starting structures were relaxed again at a k-point where that band lies 0.54 eV higher. None gave a settled structure with those electrons localised in the gap. A DX centre isn't ruled out.", "These further numbers aren't settled. A state at a charge of 0 isn't counted, since some of the charge is in a band. If it is counted, then by HSE06's own states, at +1 and 0, (+1/0) lies 0.08 eV below the conduction-band bottom. The energy of so spread an electron depends on the cell. At its one k-point, the perfect crystal's lowest empty level lies 0.10 eV above the conduction-band bottom, and the electron gains up to 0.08 eV by exchange with itself.", "A shallow level's depth isn't the hybrid's own, since the model takes its mass and permittivity from the study in r²SCAN. HSE06 often makes so wide a gap too narrow, by a few tenths of an eV or, in the widest, by over 2 eV, so levels may lie further from one edge or both than is given, and one just inside the true gap may be missed."]}, "run_times": {"this_property": ["Our DFT code, r²SCAN single point (14 atoms, 48 k-points): 7 s on 4 vCPUs (Intel Xeon 6975P-C).", "Our DFT code, HSE06 single point with band energies (14 atoms, 49 k-points, bands at 3 k-points): 86 s on 16 vCPUs (AMD EPYC).", "Our DFT code, r²SCAN single point with band energies (14 atoms, 120 k-points, bands at 4 k-points): 12 s on 4 vCPUs (Intel Xeon 6975P-C).", "Our DFT code, r²SCAN DFPT Γ-point phonons, permittivity and Born charges with their ground state (14 atoms, 49 k-points, further k-points of its own for the field's response): 91 s on 4 vCPUs (Intel Xeon 6975P-C).", "pydefect, finite-size charge corrections, 12 runs: 2 to 4 s each on 4 vCPUs, summing to 27 s.", "Its runs, timed or not, include those on the perfect crystal, and the semilocal search for the defect's structures."]}}